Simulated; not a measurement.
{"formula": "La2AgSe", "space_group": "Cmcm", "property": "Bader charges", "method": {"name": "r²SCAN+rVV10, with Bader's analysis of the density", "program": "our DFT code", "known_error": "In our tests on over 100 crystals, our DFT code's and VASP's mean charges of an element differed by 0.01 e in the median, and by about 0.3 e at most, in perchlorates, where our DFT code's match a calculation with all the electrons."}, "notes": ["Sites are numbered by element in the order of the structure's list, and are given only where an element's atoms differ by 0.05 e or more.", "A Bader charge is not an oxidation state: in a salt it's usually smaller, and in an alloy it also counts how the atoms share the space.", "Our own script averages the atoms' charges, and gives any maximum of the density on a bond between two like atoms of a non-metal or metalloid to those atoms.", "Electrons between the atoms, as in an electride, count as an atom's unless the density has a maximum there."], "values": {"mean_charges_e": {"La": 1.43, "Ag": -1.31, "Se": -1.54}, "charges_of_unlike_sites_e": {"La1": 1.36, "La2": 1.49}, "mean_basin_volumes_Å3": {"La": 25.3, "Ag": 31.6, "Se": 32.6}}, "structure": {"cell": {"a": 4.21, "b": 24.853, "c": 4.386}, "sites": [["La", "4c", 0, 0.0704, 0.25], ["La", "4c", 0, 0.3129, 0.25], ["Ag", "4c", 0, 0.4607, 0.25], ["Se", "4c", 0, 0.1917, 0.25]], "relaxed_in": "r²SCAN+rVV10", "starting_structure": "a calculated one from the Alexandria database"}, "ground_state": {"method": "r²SCAN+rVV10", "program": "our DFT code", "energy_above_hull_meV_per_atom": 34, "magnetic_order": "none"}, "run_times": {"this_property": ["Our DFT code, r²SCAN+rVV10 single point with Bader charges (8 atoms, 495 k-points): 19 s on 16 vCPUs (AMD EPYC)."]}}